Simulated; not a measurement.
{"formula": "Co3Pd", "space_group": "P6_3/mmc", "property": "magnetocrystalline anisotropy and orbital moments", "method": {"name": "r²SCAN with spin–orbit coupling, in the projected form, by second variation, summed by tetrahedra, without the spins' canting", "program": "dft", "known_error": "On 20 ferromagnetic metals in our tests, given their measured structures and orders, it had the measured easy direction for 16 and the anisotropy constant within a factor of two for 10, but another order can reverse its sign. r²SCAN has no unique form for spins that can tilt. On 60 random magnets with small cells, in the DFT code but with smearing, older PAW data and coarser k-meshes, the spin–orbit part in its multicollinear form, which we trust less, differed from the projected form's by a median of 21%, and had the other sign for 6."}, "notes": ["The anisotropy is for 0 K, and includes the dipolar energy. We haven't tested the orbital moments against measurements.", "The remaining notes are on the crystal's structure and ground state.", "r²SCAN puts the magnetic metals Cr, Fe and Co too low in energy beside many of their compounds, so one that has been made can seem unstable, most of all where that element is among its competing phases.", "r²SCAN can give a metal moments that are too large, or that the real one lacks, and can choose the wrong order."], "caution": "The crystal's structure or ground state is in some doubt; see the notes after the results.", "values": {"anisotropy_constant_MJ_per_m3": -2.73, "anisotropy_energy_meV_per_magnetic_atom": -0.27, "easy_plane_at_right_angles_to": "c", "direction_is_clear_of_the_k_point_error": true, "field_that_turns_it_out_of_the_plane_T": 4.7, "spin_magnetisation_T": 1.45, "orbital_moments_μB": {"spins along c": {"Co": 0.078, "Pd": 0.023}, "spins along a": {"Co": 0.086, "Pd": 0.022}}}, "structure": {"cell": {"a": 5.172, "c": 4.106}, "sites": [["Co", "6h", 0.8434, 0.6868, 0.25], ["Pd", "2c", "1/3", "2/3", 0.25]], "relaxed_in": "r²SCAN", "starting_structure": "a calculated one from the Open Quantum Materials Database"}, "ground_state": {"method": "r²SCAN", "program": "dft", "energy_above_hull_meV_per_atom": 24, "magnetic_order": "ferromagnetic"}, "notes_on_the_results": {"notes": ["Spin–orbit coupling is added to the collinear state by second variation. In r²SCAN the spin moments within atomic spheres are Co 2.04, Pd 0.27 μB.", "The spins lie in the plane at right angles to c. Along c they cost 0.270 meV per magnetic atom more, so K = −2.73 MJ/m³, to within about 0.21 from the k-points and how they are summed.", "In meV per magnetic atom, the energy along a less that along c is made of −0.234 from spin–orbit coupling in second variation with smearing, −0.042 from removing the smearing and +0.006 from the dipolar fields between the atoms (without a sample's shape). Half the change in each element's spin–orbit energy is Co −0.210, Pd −0.021. That splits what two elements cause together equally between them, and would add up to the first part if second order were exact.", "Orbital moments are means over a site's atoms, projected on orthogonalised (Löwdin) atomic orbitals, in second variation, and positive where parallel to the atom's spin.", "As a magnet it has no easy axis, and so no magnetic hardness.", "The dipolar part is summed over the spin density of the run without spin–orbit coupling. It leaves out each atom's field on itself, taking an atom to be all the points that lie nearest to it.", "In its projected form, r²SCAN sees the spin density only along the direction that is being tested, so a tilt of the spins away from that direction has no exchange field. Symmetry lets the spins cant when they lie along some of these directions. The projected form leaves out the energy of that canting, which can exceed the whole anisotropy, and reverse its sign.", "The finest k-mesh has 11,907 points. The directions' energies are summed on it by tetrahedra, which have no smearing but converge more slowly with the k-mesh. The density, the spin and orbital moments and the elements' shares have a Gaussian smearing of 0.1 eV. The PAW data and the cutoff, of 561 eV, are the defaults of the DFT code.", "The remaining notes are on the crystal's structure and ground state.", "Learned potentials relaxed some other structures of this formula and put them higher, and DFT didn't calculate them, so one may still be lower."]}, "run_times": {"this_property": ["r²SCAN single point (8 atoms, 441 k-points, spin-polarised): 54 s on 4 vCPUs (Intel Xeon).", "NumPy and SciPy, dipolar sum over the spin density: 11 s on 4 vCPUs (Intel Xeon).", "r²SCAN single point with force-theorem magnetic anisotropy, continued from the converged state, 2 runs (8 atoms, 441 k-points, spin-polarised): 9.8 min (3,528-point k-mesh for the non-self-consistent bands) and 13 min (11,907-point k-mesh for the non-self-consistent bands) on 4 vCPUs (Intel Xeon).", "Together these used 97 vCPU-minutes."]}}